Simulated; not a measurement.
{"material": "amorphous SiO₂/largely crystalline HfO₂ with an oxide layer of 75% Y and 25% Nb", "family": "dipole layers between amorphous silica and largely crystalline hafnia", "design": {"dopant": "Nb", "codopant": "Y", "share": 75}, "added_cations_1e14_per_cm2": {"Nb": 1.81, "Y": 5.44}, "method": "Learned potentials made this structure. NEP89 quenched the two films, and PET-MAD relaxed them, and then, with every mass set to 25 u, melted the middle of the stack at 5000 K, held it at 3200 K for 4.5 ps, cooled it to 1400 K in 9 ps and then to 100 K, and relaxed it. r²SCAN at 500 eV (PAW, Γ point, dipole correction) then relaxed it for up to 12 steps, towards 0.12 eV/Å. Atoms tagged 0 stayed where the potentials put them, and those tagged 2 moved as one body. The undoped stacks' and crystalline oxides' values were calculated beforehand in the DFT code, with the same PAW files. A threshold shift is the vacuum step of a blank, which is the same stack with a layer of HfO₂, less this stack's.", "check_against_measurements": "This method missed its check: for six elements, differences between mean shifts were 0.32 V off, where 0.25 was allowed and predicting no change gives 0.44. That supports a large change's direction, and not its size. The other quantities are unchecked. No measured shift was compared for Nb. Measured with Y alone, in other stacks: −0.14 V for 0.1 nm of its oxide, and −0.22 V for 0.7 nm (Zheng et al., IEEE Transactions on Electron Devices, 2022).", "limits": "There is no silicon channel, gate metal or fixed charge, and the layer was put at the interface by hand. The potentials have no explicit long-range electrostatics. PET-MAD's energies favour large dipoles more than r²SCAN's do, so it probably exaggerates differences between layers. The slab's free faces can set its gap. The melt's height is fixed by an assumed volume for each oxide, which the added thickness mostly repeats.", "note": "This is one small glass. Its step scatters from glass to glass by 0.6 to 1.2 V, depending on the layer, so only the mean of many is a prediction. A state's shares are as the DFT code divides it among the atoms, and another division would give other shares.", "zero_of_the_shifts": "The blank only adds HfO₂ to HfO₂, which should shift nothing, yet its vacuum step lies 0.26 ± 0.05 V from that of the stack with no layer, for an unknown cause. So the zero of these shifts is unsure by about that much, and those from the blank were mostly more negative than the measured ones.", "threshold_shift_of_all_cells_V": {"mean": -0.374, "standard_error": 0.071, "cells": 128, "mean_from_the_stack_with_no_layer": -0.109}, "r2SCAN": {"vacuum_step_hafnia_less_silica_eV": -1.774, "slab_gap_eV": 2.928, "highest_filled_state_shares": {"Si": 0.03, "O": 0.96, "Hf": 0.0, "Y": 0.01, "Nb": 0.0}, "lowest_empty_state_shares": {"Si": 0.0, "O": 0.32, "Hf": 0.06, "Y": 0.01, "Nb": 0.61}, "threshold_shift_V": 1.153, "largest_force_left_eV_per_angstrom": 0.103, "dopants": {"Nb": {"effective_coordination_number": 4.9, "oxygen_bond_angstrom": 1.945, "share_of_its_oxygens_on_Si": 0.09, "share_of_its_oxygens_on_Hf": 0.64}, "Y": {"effective_coordination_number": 5.37, "oxygen_bond_angstrom": 2.261, "share_of_its_oxygens_on_Si": 0.47, "share_of_its_oxygens_on_Hf": 0.59}}, "Si_O_Si_bridges": 43, "oxygens_on_one_Si": 11, "O_O_bonds": 0}, "structure_from_the_learned_potentials": {"cell_angstrom": [10.5, 10.5, 30.0], "elements": "Si O O Si Si O O O O Si O O O Si O Si O Si O O O O Si O Si Si Si Si O O Si O O O Si Si Si Si O O O O Si O O O Si O O O O O O O O Si O O O O O O O O O Si O Si O Si O Si O O O Hf O O Hf O Hf Hf Hf O O Hf Hf O Hf O O O Hf O Hf O O O O O Hf Hf O O Hf O Hf O O O O O O Hf Hf O O Hf O O O O O Hf O Hf O O O Hf O Hf O O O Hf Hf O O Hf O O O O O Y O Y O O O Y Y O O Y O Nb O O O O Nb Y O O", "tags": "0111101011101010110111000111001100110100100001010011111111011110001000012122112121212112222112111121222122111121111221221211222222122112121121211111111111111111111111", "positions_angstrom": [[6.169, 8.598, 8.719], [2.409, 9.564, 12.815], [9.861, 3.2, 9.887], [1.759, 3.162, 12.911], [7.953, 6.011, 11.944], [3.147, 6.063, 6.96], [2.715, 4.022, 11.911], [7.966, 6.501, 6.217], [5.455, 7.84, 10.076], [9.111, 5.462, 16.209], [9.228, 10.495, 12.961], [3.481, 0.656, 8.38], [0.239, 3.342, 12.405], [1.668, 5.991, 7.65], [4.217, 7.324, 12.396], [1.436, 3.488, 6.351], [10.321, 7.995, 10.309], [3.068, 0.455, 13.386], [7.749, 8.847, 8.911], [1.789, 7.499, 11.665], [8.37, 8.996, 11.231], [3.941, 6.036, 15.453], [9.06, 3.06, 6.697], [9.16, 4.525, 7.341], [2.323, 1.757, 8.568], [9.947, 4.102, 11.219], [8.373, 0.086, 11.575], [0.976, 6.835, 10.435], [2.502, 4.258, 5.338], [5.231, 5.897, 5.56], [8.714, 7.826, 9.763], [8.466, 4.468, 11.789], [0.892, 1.212, 9.089], [1.892, 6.64, 9.13], [5.122, 6.654, 11.15], [2.804, 7.96, 12.996], [6.396, 6.218, 6.704], [3.834, 9.706, 15.787], [6.425, 4.864, 7.641], [9.197, 1.808, 7.73], [7.662, 6.029, 15.664], [5.918, 7.503, 7.56], [6.14, 3.351, 7.064], [2.119, 2.193, 7.015], [5.834, 2.175, 8.134], [3.111, 2.93, 9.559], [3.899, 4.96, 5.987], [4.443, 5.31, 10.486], [10.445, 3.09, 5.756], [4.702, 3.563, 6.315], [2.098, 1.586, 12.801], [3.091, 0.546, 15.044], [0.279, 5.45, 10.858], [1.92, 7.122, 14.072], [9.344, 6.431, 17.57], [3.851, 3.786, 10.79], [10.282, 9.057, 14.794], [9.076, 0.783, 10.265], [7.493, 2.953, 6.182], [4.594, 0.766, 12.93], [6.3, 6.129, 12.262], [7.883, 6.631, 10.48], [5.104, 2.978, 11.492], [9.209, 6.753, 8.548], [0.376, 6.528, 6.73], [5.028, 0.92, 8.798], [8.867, 6.811, 12.961], [9.854, 1.72, 9.212], [5.696, 10.062, 8.298], [9.309, 6.097, 7.1], [1.32, 4.409, 7.711], [5.497, 1.404, 11.745], [7.361, 10.116, 22.844], [7.446, 5.977, 19.064], [2.107, 2.38, 24.61], [5.611, 3.752, 23.135], [2.264, 3.964, 17.16], [3.385, 5.983, 19.3], [3.863, 6.335, 24.237], [2.148, 8.426, 20.909], [2.111, 3.75, 23.137], [3.896, 6.994, 17.278], [9.11, 9.002, 23.137], [5.616, 8.721, 21.053], [5.614, 5.19, 24.661], [7.374, 1.949, 20.454], [0.17, 7.618, 20.492], [7.36, 7.59, 22.653], [0.363, 6.337, 24.237], [0.358, 7.589, 22.653], [9.111, 7.631, 24.61], [5.649, 6.161, 20.776], [5.63, 10.182, 18.79], [5.613, 10.44, 24.66], [7.211, 7.215, 17.365], [5.61, 3.036, 16.516], [8.45, 8.724, 16.565], [9.167, 3.597, 20.994], [2.108, 7.63, 24.612], [5.582, 0.86, 20.548], [2.11, 9.001, 23.139], [7.363, 6.337, 24.236], [3.856, 7.589, 22.654], [1.936, 0.983, 20.467], [0.361, 1.087, 24.235], [0.361, 10.114, 22.847], [0.261, 2.138, 20.592], [7.409, 3.495, 19.094], [7.114, 0.956, 18.558], [2.203, 3.581, 20.83], [0.357, 2.338, 22.651], [3.986, 3.452, 18.957], [0.346, 3.35, 18.968], [2.001, 5.468, 15.321], [9.236, 4.822, 19.281], [9.111, 10.44, 24.661], [3.854, 2.338, 22.651], [3.852, 2.075, 20.48], [0.363, 4.866, 22.848], [2.112, 10.439, 24.661], [5.452, 5.831, 17.721], [5.608, 2.382, 24.606], [9.132, 6.282, 20.71], [5.719, 4.717, 19.36], [2.114, 5.189, 24.662], [3.861, 1.088, 24.235], [9.108, 2.382, 24.606], [3.861, 4.865, 22.847], [5.609, 7.631, 24.609], [9.111, 3.752, 23.135], [8.188, 0.992, 15.492], [7.362, 1.088, 24.234], [3.86, 10.114, 22.847], [9.163, 1.057, 20.417], [4.114, 8.529, 18.906], [5.61, 9.002, 23.136], [4.072, 7.438, 20.627], [7.356, 2.341, 22.65], [5.569, 3.389, 21.007], [7.397, 7.486, 20.58], [9.112, 5.19, 24.661], [9.054, 8.736, 21.029], [7.362, 4.867, 22.845], [3.813, 0.874, 18.739], [2.7, 9.022, 16.767], [3.828, 2.24, 16.847], [9.008, 4.036, 16.945], [7.519, 2.406, 16.947], [4.943, 10.489, 16.704], [6.97, 8.571, 18.894], [2.035, 3.678, 14.404], [5.725, 7.22, 14.375], [0.26, 7.99, 16.66], [7.057, 8.943, 14.128], [5.03, 0.739, 10.377], [2.258, 9.78, 19.065], [0.723, 5.782, 19.544], [8.461, 9.784, 14.947], [0.42, 8.678, 18.78], [1.905, 6.505, 17.096], [10.424, 5.8, 15.347], [5.562, 7.97, 16.471], [2.068, 4.506, 18.958], [10.201, 8.452, 12.662], [4.069, 8.737, 14.477], [7.045, 0.995, 11.928]]}, "structure_after_r2SCAN": {"cell_angstrom": [10.5, 10.5, 30.0], "elements": "Si O O Si Si O O O O Si O O O Si O Si O Si O O O O Si O Si Si Si Si O O Si O O O Si Si Si Si O O O O Si O O O Si O O O O O O O O Si O O O O O O O O O Si O Si O Si O Si O O O Hf O O Hf O Hf Hf Hf O O Hf Hf O Hf O O O Hf O Hf O O O O O Hf Hf O O Hf O Hf O O O O O O Hf Hf O O Hf O O O O O Hf O Hf O O O Hf O Hf O O O Hf Hf O O Hf O O O O O Y O Y O O O Y Y O O Y O Nb O O O O Nb Y O O", "tags": "0111101011101010110111000111001100110100100001010011111111011110001000012122112121212112222112111121222122111121111221221211222222122112121121211111111111111111111111", "positions_angstrom": [[6.169, 8.598, 8.719], [2.382, 9.622, 12.745], [9.864, 3.2, 9.894], [1.733, 3.226, 12.884], [7.901, 6.024, 11.929], [3.147, 6.063, 6.96], [2.686, 4.077, 11.88], [7.966, 6.501, 6.217], [5.435, 7.865, 10.071], [9.027, 5.543, 16.174], [9.193, 10.528, 12.953], [3.481, 0.656, 8.38], [0.2, 3.416, 12.425], [1.668, 5.991, 7.65], [4.178, 7.363, 12.373], [1.436, 3.488, 6.351], [10.3, 8.02, 10.295], [3.028, 0.516, 13.318], [7.749, 8.847, 8.911], [1.766, 7.529, 11.638], [8.349, 9.017, 11.233], [3.869, 6.108, 15.414], [9.06, 3.06, 6.697], [9.16, 4.525, 7.341], [2.323, 1.757, 8.568], [9.913, 4.132, 11.206], [8.348, 0.112, 11.56], [0.954, 6.858, 10.417], [2.502, 4.258, 5.338], [5.231, 5.897, 5.56], [8.71, 7.831, 9.749], [8.419, 4.486, 11.749], [0.892, 1.212, 9.089], [1.892, 6.64, 9.13], [5.08, 6.68, 11.132], [2.763, 8.015, 12.964], [6.396, 6.218, 6.704], [3.736, 9.784, 15.727], [6.425, 4.864, 7.641], [9.197, 1.808, 7.73], [7.579, 6.105, 15.63], [5.918, 7.503, 7.56], [6.14, 3.351, 7.064], [2.119, 2.193, 7.015], [5.834, 2.175, 8.134], [3.101, 2.945, 9.545], [3.899, 4.96, 5.987], [4.407, 5.343, 10.457], [10.445, 3.09, 5.756], [4.702, 3.563, 6.315], [2.071, 1.652, 12.723], [3.008, 0.614, 14.974], [0.236, 5.486, 10.846], [1.844, 7.195, 14.036], [9.258, 6.514, 17.532], [3.824, 3.817, 10.765], [10.205, 9.097, 14.776], [9.061, 0.783, 10.249], [7.493, 2.953, 6.182], [4.571, 0.821, 12.915], [6.251, 6.148, 12.242], [7.854, 6.66, 10.472], [5.081, 3.017, 11.469], [9.209, 6.753, 8.548], [0.376, 6.528, 6.73], [5.028, 0.92, 8.798], [8.804, 6.815, 12.965], [9.854, 1.72, 9.212], [5.696, 10.062, 8.298], [9.309, 6.097, 7.1], [1.32, 4.409, 7.711], [5.478, 1.446, 11.724], [7.27, 10.152, 22.801], [7.359, 6.039, 19.022], [2.016, 2.417, 24.566], [5.52, 3.788, 23.091], [2.182, 4.046, 17.124], [3.276, 6.06, 19.268], [3.772, 6.372, 24.194], [2.061, 8.497, 20.869], [2.02, 3.787, 23.093], [3.814, 7.08, 17.235], [9.019, 9.038, 23.094], [5.523, 8.766, 21.024], [5.523, 5.227, 24.617], [7.281, 2.009, 20.398], [0.082, 7.677, 20.448], [7.269, 7.626, 22.609], [0.272, 6.374, 24.194], [0.267, 7.626, 22.609], [9.02, 7.668, 24.567], [5.553, 6.22, 20.726], [5.541, 10.266, 18.702], [5.522, 10.477, 24.616], [7.126, 7.299, 17.332], [5.516, 3.115, 16.481], [8.358, 8.808, 16.532], [9.079, 3.655, 20.95], [2.017, 7.667, 24.569], [5.486, 0.911, 20.48], [2.019, 9.038, 23.095], [7.272, 6.373, 24.193], [3.765, 7.626, 22.61], [1.848, 1.059, 20.416], [0.27, 1.124, 24.191], [0.27, 10.151, 22.803], [0.162, 2.204, 20.544], [7.32, 3.556, 19.045], [7.029, 1.03, 18.492], [2.109, 3.653, 20.791], [0.266, 2.375, 22.607], [3.891, 3.523, 18.918], [0.261, 3.411, 18.916], [1.936, 5.537, 15.28], [9.15, 4.887, 19.224], [9.02, 10.476, 24.617], [3.764, 2.375, 22.608], [3.764, 2.133, 20.426], [0.272, 4.902, 22.804], [2.021, 10.476, 24.618], [5.356, 5.924, 17.7], [5.517, 2.418, 24.562], [9.042, 6.342, 20.657], [5.635, 4.781, 19.316], [2.023, 5.225, 24.618], [3.77, 1.124, 24.192], [9.017, 2.418, 24.563], [3.77, 4.902, 22.804], [5.518, 7.668, 24.565], [9.02, 3.789, 23.091], [8.135, 1.062, 15.459], [7.271, 1.125, 24.19], [3.769, 10.151, 22.804], [9.069, 1.122, 20.368], [4.027, 8.611, 18.863], [5.52, 9.039, 23.093], [3.982, 7.509, 20.583], [7.266, 2.378, 22.606], [5.484, 3.44, 20.959], [7.305, 7.544, 20.537], [9.021, 5.227, 24.617], [8.964, 8.787, 20.984], [7.271, 4.904, 22.801], [3.724, 0.954, 18.675], [2.604, 9.127, 16.724], [3.728, 2.327, 16.777], [8.914, 4.127, 16.931], [7.432, 2.486, 16.884], [4.856, 10.564, 16.635], [6.861, 8.638, 18.861], [2.027, 3.729, 14.38], [5.672, 7.274, 14.338], [0.183, 8.054, 16.631], [6.985, 9.017, 14.086], [5.008, 0.752, 10.376], [2.164, 9.858, 19.012], [0.632, 5.854, 19.49], [8.391, 9.852, 14.903], [0.339, 8.742, 18.742], [1.838, 6.581, 17.043], [10.356, 5.856, 15.324], [5.486, 8.048, 16.426], [1.98, 4.574, 18.925], [10.152, 8.458, 12.663], [3.983, 8.785, 14.445], [7.028, 1.039, 11.906]]}, "run_times": ["melt and quench of 2 cells with the learned potential PET-MAD, 64 runs (166 atoms): 2,129 to 5,341 s each on 4 vCPUs (AMD EPYC, Intel Xeon).", "r²SCAN relaxation, 128 runs (166 atoms): 112 to 781 s each on 16 vCPUs (AMD EPYC, Intel Xeon).", "HSE06 single point, 4 runs (166 atoms): 390 to 720 s each on 16 vCPUs (AMD EPYC, Intel Xeon)."]}